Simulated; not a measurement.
{"formula": "Ba2Au4AlSn3", "space_group": "P-4m2", "property": "Bader charges", "method": {"name": "r²SCAN, with Bader's analysis of the density", "program": "our DFT code", "known_error": "In our tests on over 100 crystals, our DFT code's and VASP's mean charges of an element differed by 0.01 e in the median, and by about 0.3 e at most, in perchlorates, where our DFT code's match a calculation with all the electrons."}, "notes": ["Sites are numbered by element in the order of the structure's list, and are given only where an element's atoms differ by 0.05 e or more.", "A Bader charge is not an oxidation state: in a salt it's usually smaller, and in an alloy it also counts how the atoms share the space.", "Our own script averages the atoms' charges, and gives any maximum of the density on a bond between two like atoms of a non-metal or metalloid to those atoms.", "Electrons between the atoms, as in an electride, count as an atom's unless the density has a maximum there.", "The values leave out spin–orbit coupling."], "structure": {"cell": {"a": 4.77, "c": 11.146}, "sites": [["Ba", "2g", 0, 0.5, 0.246], ["Au", "1a", 0, 0, 0], ["Au", "1b", 0.5, 0.5, 0], ["Au", "2g", 0, 0.5, 0.6195], ["Al", "1c", 0.5, 0.5, 0.5], ["Sn", "1d", 0, 0, 0.5], ["Sn", "2g", 0, 0.5, 0.87]], "relaxed_in": "r²SCAN", "starting_structure": "a calculated one from the Alexandria database"}, "values": {"mean_charges_e": {"Ba": 1.3, "Au": -1.2, "Al": 1.22, "Sn": 0.32}, "charges_of_unlike_sites_e": {"Au1": -0.83, "Au2": -0.83, "Au3": -1.56, "Sn1": 0.37, "Sn2": 0.3}, "mean_basin_volumes_Å3": {"Ba": 26.6, "Au": 28.9, "Al": 13.8, "Sn": 23.6}}, "ground_state": {"method": "r²SCAN", "program": "our DFT code", "energy_above_hull_meV_per_atom": 33, "magnetic_order": "none"}, "run_times": {"this_property": ["Our DFT code, r²SCAN single point with Bader charges (10 atoms, 384 k-points): 45 s on 4 vCPUs (AMD EPYC)."]}}